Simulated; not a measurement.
{"formula": "Nd3Rh4Ge13", "space_group": "Pm-3n", "property": "dilute substitutional solute", "of": {"solute": "P"}, "method": {"name": "r²SCAN supercell, relaxed in a fixed cell and corrected for its strain", "program": "our DFT code", "known_error": "In pure non-magnetic metals, plain r²SCAN missed 22 measured heats of solution by 0.13 eV on average and up to 0.5, 32 changes of volume by 0.6 Å³ and up to 3.8, with transition metals' the worst, and 18 bindings with a vacancy by 0.07 eV and up to 0.2, and all three heats at saturation were 0.3 to 0.7 eV too high; no compound was checked."}, "notes": ["One atom of P took the place of one of Ge or Rh or Nd in a supercell of 80 atoms that repeats every 12.8 Å, and the atoms were relaxed in the fixed cell. Each of four unlike sites was calculated.", "An element's sites are numbered in the order in which the structure lists them.", "The remaining notes are on the crystal's structure and ground state.", "Nd is calculated as trivalent, with its 4f electrons held in the core, so their moment and levels are left out. Its PAW file is pslibrary's, regenerated with an added f projector that was set by agreement with VASP."], "structure": {"cell": {"a": 9.069}, "sites": [["Nd", "6c", 0.25, 0, 0.5], ["Rh", "8e", 0.25, 0.25, 0.25], ["Ge", "2a", 0, 0, 0], ["Ge", "24k", 0, 0.146, 0.3018]], "relaxed_in": "r²SCAN", "starting_structure": "a calculated one from the Materials Project"}, "values": {"heat_of_solution_from_its_element_eV": null, "heat_of_solution_at_saturation_eV": null, "change_of_volume_Å3_per_solute_atom": null}, "ground_state": {"method": "r²SCAN", "program": "our DFT code", "energy_above_hull_meV_per_atom": 96, "magnetic_order_without_4f_moments": "none"}, "notes_on_the_results": {"notes": ["With the P on Ge1, a check fails. Of the 59 atoms over 5.1 Å away, it moves 3 by more than the 0.5 Å that is allowed. The largest such move is Ge's 0.60 Å, so the supercell may be too small for it, or the crystal unstable. The crystal itself has a lower form, into which the defect lets it relax. With the atom put back, the supercell of 80 atoms relaxes to 37 meV per atom under the crystal, or 2.95 eV in all. There Ge has moved furthest, by 0.62 Å, and to within 0.1 Å the space group is P1. With the P on Ge2, a check fails. Of the 56 atoms over 5.1 Å away, it moves 5 by more than the 0.5 Å that is allowed. The largest such move is Ge's 0.62 Å, so the supercell may be too small for it, or the crystal unstable. The crystal itself has a lower form, into which the defect lets it relax. With the atom put back, the supercell of 80 atoms relaxes to 38 meV per atom under the crystal, or 3.05 eV in all. There Ge has moved furthest, by 0.63 Å, and to within 0.1 Å the space group is P1. So the numbers below are only as calculated, and none counts as a value.", "Its heat of solution on Ge1 is −0.63 eV, counted from black P (space group Cmce; measured enthalpies usually start from red P or else from white P, which lies higher), so dissolving it gives off heat. By these energies the host lies above a mixture of other phases, and so can't grow in equilibrium. The conditions that those would set stand in for its growth, with a chemical potential, counted from the element at 0 K, of 0.00 eV for Ge. The heat would be −0.47 eV on Ge2, 2.07 eV on Rh and 2.31 eV on Nd. At saturation the heat on Ge1 is 0.65 eV, with chemical potentials, counted from the elements at 0 K, of −1.28 eV for P and 0.00 eV for Ge, in equilibrium with elemental Ge, solid Nd₂Rh₃Ge₅ from the Materials Project, solid NdRhGe₃ (structure by analogy) and solid NdP from the Materials Project. That heat depends on how stable solid NdRhGe₃ really is, for which only a predicted structure was used. The higher the heat at saturation, the less dissolves. The host lies 96 meV per atom above its competing phases of other formulas, and is taken as level with them for the chemical potentials, which is a convention: setting them by the host and some of those phases could move a heat by many times that much.", "With the P on Ge1, relaxing moves the nearest atoms: 12 Ge by between 0.69 Å inwards and 0.45 Å outwards. The P ends 0.15 Å off the site, and as nearest neighbours has 12 Ge at 2.43 to 3.47 Å. By the cell's stress and the host's bulk modulus, each atom of P would shrink the crystal by 3.3 Å³, or 18% of a mean atom's volume. The solute is set against the supercell relaxed without it, which lies 2.95 eV under the undistorted crystal. This state has no moments, and no run started with one on the solute.", "With the P on Rh, a check fails. Of the 50 atoms over 5.6 Å away, it moves 3 by more than the 0.5 Å that is allowed. The largest such move is Ge's 0.56 Å, so the supercell may be too small for it, or the crystal unstable. The crystal itself has a lower form, into which the defect lets it relax. With the atom put back, the supercell of 80 atoms relaxes to 36 meV per atom under the crystal, or 2.84 eV in all. There Ge has moved furthest, by 0.54 Å, and to within 0.1 Å the space group is P1. With the P on Nd, a check fails. Of the 57 atoms over 5.2 Å away, it moves 5 by more than the 0.5 Å that is allowed. The largest such move is Ge's 0.58 Å, so the supercell may be too small for it, or the crystal unstable. The crystal itself has a lower form, into which the defect lets it relax. With the atom put back, the supercell of 80 atoms relaxes to 35 meV per atom under the crystal, or 2.82 eV in all. There Ge has moved furthest, by 0.55 Å, and to within 0.1 Å the space group is I-42m. That bears only on a much dearer site's figure.", "No site between the atoms was calculated. Each cell was relaxed again after the P had been pushed 0.3 Å off its place, so that no symmetry could hold it. That lowered the cell's energy by 3.65 eV for the lone P on Ge1, 0.19 eV for the lone P on Ge2, 0.54 eV for the lone P on Rh and 1.32 eV for the lone P on Nd, and the results above are for those forms. A lower form may still have been missed. Zero-point motion and the entropy of vibrations are left out. The 4f electrons of Nd are held in the core, so their moments are left out, and their number can't change."]}, "run_times": {"this_property": ["Choice of a supercell: 2 s on 16 vCPUs (AMD EPYC).", "Our DFT code, r²SCAN single point, 26 runs: from 20 s (40 atoms, 250 k-points) to 25 min (80 atoms, 5×5×5 k-mesh) on 16 vCPUs (Intel Xeon), summing to 3.8 h.", "Our DFT code, r²SCAN relaxation in a fixed cell, 16 runs (80 atoms, 16 k-points): from 30 s (4 steps) to 9.7 min (11 steps) on 16 vCPUs (Intel Xeon), summing to 77 min.", "Together these used 81 vCPU-hours.", "Its runs, timed or not, include those on the perfect crystal, but not any shared ones behind its elements' energies and its competing phases."]}}